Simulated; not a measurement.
{"formula": "Mn5Rh", "space_group": "Cmmm", "property": "magnetic ground state among collinear orders", "method": {"name": "r²SCAN", "program": "dft", "known_error": "On metals of V to Ni other than oxides and halides in our tests, it told rightly whether a magnet has a net moment or is an antiferromagnet in 82 of 96, made strong magnets' net moments 14% too large on average, and gave moments to 13 of 22 that have no magnetic order. Its competing phases and elements may have used any of our builds. Put on one zero, their energies agreed within 0.13 meV per atom in nine of ten, but about one magnetic run in fifty ended in another state."}, "notes": ["The moments are spins alone, and a site's is that within a sphere whose radius is about 0.4 of its atom's shortest bond.", "A label such as Mn1 counts that element's sites, in the structure's order.", "The polarisation is averaged over about 0.1 eV.", "Moments that are too large can reverse the polarisation's sign, as they do in iron.", "In our tests r²SCAN made most magnetic metals' net moments too large, a few by over half. A weak moment can be several times too large, and even a large one may not be real.", "r²SCAN's large moments on Mn made several metals' volumes over 5% too large in our tests."], "caution": "Some of these results are doubtful; see the notes after them.", "structure": {"cell": {"a": 3.829, "b": 11.484, "c": 3.861}, "sites": [["Mn", "2a", 0, 0, 0], ["Mn", "4i", 0, 0.3381, 0], ["Mn", "4j", 0, 0.165, 0.5], ["Rh", "2c", 0.5, 0, 0.5]], "relaxed_in": "r²SCAN", "starting_structure": "a calculated one from the Alexandria database"}, "values": {"magnetic_order": "ferrimagnetic", "kind_of_order_is_decided_in_this_method": false, "net_moment_μB_per_formula_unit": 3.27, "magnetisation_T": 0.45, "site_moments_μB": {"Mn1": 3.63, "Mn2": -3.85, "Mn3": 3.67, "Rh": 0.11}, "spin_polarisation_at_fermi_level_percent": 10, "list_of_orders": [{"order": "spins opposed in all of the Mn1–Mn3 pairs at 2.66 Å, all of the Mn2–Mn3 pairs at 2.71 Å and all at 2.75 Å", "energy_meV_per_magnetic_atom": -339}, {"order": "spins opposed in all of the Mn1–Mn3 pairs at 2.66 Å, all of the Mn2–Mn3 pairs at 2.71 Å and none at 2.75 Å", "energy_meV_per_magnetic_atom": -332}, {"order": "spins opposed in all of the Mn1–Mn3 pairs at 2.66 Å, none of the Mn2–Mn3 pairs at 2.71 Å and all at 2.75 Å", "energy_meV_per_magnetic_atom": -328}, {"order": "the ground state's order (spins opposed in none of the Mn1–Mn3 pairs at 2.66 Å, all of the Mn2–Mn3 pairs at 2.71 Å and all at 2.75 Å)", "energy_meV_per_magnetic_atom": -327}, {"order": "parallel spins", "energy_meV_per_magnetic_atom": 0}]}, "ground_state": {"method": "r²SCAN", "program": "dft", "energy_above_hull_meV_per_atom": 22}, "notes_on_the_results": {"notes": ["By their coarse meshes of k-points, the list's energies can be several meV off.", "The magnetic order is undecided, since the lowest states are too close to rank with confidence. One of them has a net moment of 3.7 μB per formula unit, and the values are for another. Spins are opposed in all of the Mn1–Mn2 pairs at 2.67 Å and in none of the Mn1–Mn3 pairs at 2.71 Å.", "This is the lowest state found from 39 collinear starts. The list's distances and energies, per Mn, are from rougher runs with fewer k-points, on one structure close to the final one. With the two compared states relaxed and with the full k-points, this state lies 261 meV per Mn below parallel spins. The order that is lowest in the list ends 0.9 meV per Mn above this one. The list leaves out further states, from −302 up.", "By our own fit to the orders' energies, the Mn1–Mn3 pairs at 2.66 Å favour opposed spins, yet this order has them parallel. So a non-collinear order, which this search leaves out, may be lower."]}}